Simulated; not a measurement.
{"formula": "K3AuBi2", "space_group": "C2/c", "property": "electric field gradients and quadrupole couplings", "method": {"name": "r²SCAN+rVV10", "program": "dft", "known_error": "These runs use's own PAW data, which differ from the ground state's."}, "notes": ["Spin–orbit coupling is left out, which can move the gradients at and beside Au and Bi. In our tests it moved some heavy elements' by next to nothing, and Bi's in Bi₂Se₃ by over half."], "caution": "Some of these results are doubtful; see the notes after them.", "values": {"sites": {"K1": {"Vzz_1e21_V_per_m2": 1.47, "asymmetry": 0.38, "isotope": "39K", "quadrupole_coupling_size_MHz": 2.14, "highest_NQR_line_MHz": 1.1}, "K2": {"Vzz_1e21_V_per_m2": 2.74, "asymmetry": 0.48, "isotope": "39K", "quadrupole_coupling_size_MHz": 3.99, "highest_NQR_line_MHz": 2.07}, "Au": {"Vzz_1e21_V_per_m2": -48.8, "asymmetry": 0.23, "isotope": "197Au", "quadrupole_coupling_size_MHz": 645, "highest_NQR_line_MHz": 326}, "Bi": {"Vzz_1e21_V_per_m2": -73.2, "asymmetry": 0.99, "isotope": "209Bi", "quadrupole_coupling_size_MHz": 747, "highest_NQR_line_MHz": 114}}}, "structure": {"cell": {"a": 11.623, "b": 6.956, "c": 11.759, "beta": 116.36}, "sites": [["K", "4e", 0, 0.2034, 0.25], ["K", "8f", 0.1928, 0.1016, 0.0715], ["Au", "4e", 0, 0.685, 0.25], ["Bi", "8f", 0.1098, 0.3699, 0.5887]], "relaxed_in": "r²SCAN+rVV10", "starting_structure": "a calculated one from the Alexandria database"}, "ground_state": {"method": "r²SCAN+rVV10", "program": "dft", "energy_above_hull_meV_per_atom": 45, "magnetic_order": "none"}, "notes_on_the_results": {"notes": ["The gradients are for atoms at rest. Vzz is the tensor's principal value of largest size. A coupling is the size of eQVzz/h, for the isotope's tabulated quadrupole moment Q (Stone, IAEA, INDC(NDS)-0833, 2021, and for Bi arXiv:2503.19488). A site's number counts its element's sites in the structure's order.", "By Löwdin's projections in the DFT code, Bi's p orbital along the axis of Vzz holds 1.66 electrons, and the two across it 1.19 each on average. These counts move charge from anions to cations, so they compare only between sites with like neighbours, and to about 0.03 electron. In our tests such counts followed large changes of a gradient, but not always those of about 10%.", "The gradient at Au is less sure than the known error says. Those of linear gold(I) were 11 to 38% too small, and those of square-planar gold(III) up to 1.9 mm/s off, most of all where the measured one is near zero.", "Where the asymmetry is near 1, Vzz's sign and axis say little.", "The remaining notes are on the crystal's structure and ground state.", "Spin–orbit coupling narrows the gap in r²SCAN+rVV10 little, if at all. In our tests on such compounds of Pb, Bi or Po, that gap was typically 20 to 30% narrower than HSE06's, which may itself be too wide."]}, "run_times": {"this_property": ["r²SCAN+rVV10 single point with electric field gradients (12 atoms, 96 k-points): 44 s on 4 vCPUs (Intel Xeon).", "r²SCAN+rVV10 single point (12 atoms, 96 k-points): 27 s on 16 vCPUs (Intel Xeon).", "Together these used 10 vCPU-minutes."]}}